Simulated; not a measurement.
{"step": "NH* → H* + N*", "face": "Rh(100)", "about": "Part of a network of reactions for the thermal atomic layer deposition of Rh on itself. The slab was cut from the crystal at rev-vdW-DF2's lattice (a = 3.811 Å), and is 7.6 Å thick, with its lowest 60% of atoms held. In rev-vdW-DF2 its surface energy is 14% above that of the lowest face that was tried, (111). In rev-vdW-DF2's tests of this slab with Cl, CO and an adatom, a finer k-mesh than the energies' moved an energy of adsorption by up to 0.01 eV (0.6%), a wider cell (where the site was the same) by 0.007 eV (0.4%), and more held layers by 0.02 eV (1.1%), where the percentages are of those energies' mean size.", "method": "Plane-wave PAW DFT in our DFT code. rev-vdW-DF2 made the structures and vibrations, from starts that learned potentials proposed, and r²SCAN+rVV10, optB88-vdW and RPBE are single points on those structures. optB88-vdW is close kin to rev-vdW-DF2, so their agreement shows little, and RPBE has no dispersion, so it binds large fragments too weakly. A star marks what is adsorbed. Each fragment is alone in its cell on a clean face, where a film that grows is crowded and rough. Energies are electronic, with no zero-point energy unless they say so. The slab is Rh80, with its lowest 48 atoms held, in a cell of 1.16 nm² by 22.5 Å, with a dipole correction. Its k-mesh is 2×2 shifted for structures and 3×3 for energies, which are extrapolated from a Gaussian smearing of 0.2 eV. Each energy had a search for lower electronic states. rev-vdW-DF2's also tested for a magnet, and the other methods have spin only where it found one. Wavenumbers are with the slab held still, so by the reduced mass the stretch of a bond to one of its atoms is too low, by up to about half where that atom is much the lighter. Reactants and products are each at their lowest found, and apart, from runs that aren't among those timed here. Atoms count as bonded within 1.22 times the sum of their covalent radii plus 0.1 Å, and hollows of different stacking aren't told apart.", "search": "The learned potential PET-MAD began 18 scans and 40 guesses with the bonds half made, and refined the lowest, which it also tried at 24 other places. Another learned potential climbed from 32 copies of the lowest tops. DFT tried 3 of the lowest paths, and a lower one may exist. Moves between sites and conformers are taken to be faster than the step. One calculator jumped between all these structures, which is the likely cause of any warning on its trajectory's energy.", "known_errors": ["Against 15 barriers of small molecules on Ru, Rh, Ir and NiAl, derived from measurements (three are those of functionals that match molecular beams, one of them RPBE), the mean absolute error was 0.41 eV (46% of the mean size) in rev-vdW-DF2, 0.50 (55%) in r²SCAN+rVV10, 0.35 (39%) in optB88-vdW and 0.16 (18%) in RPBE. On average rev-vdW-DF2 put the 7 from the gas 0.56 eV (77%) too low, the 5 splittings on the surface 0.29 eV (31%) too low and the 3 recombinations 0.28 eV (22%) too high. In rev-vdW-DF2, 29 differences between them of over 0.2 eV (0.87 on average) were 58% off, and 86% had the right sign. So rev-vdW-DF2 missed our pass mark (0.2 eV and 25%, with differences under 50% off and 85% right in sign). RPBE met it. Trends between faces are barely tested. No measured case had a halogen, a precursor or a large ligand, or was on Mo or a silicide.", "A random 162 steps were searched again on PET-MAD alone, about three times as hard and from another seed. In rev-vdW-DF2 its top was over 0.1 eV lower (about 14% of a typical barrier) in 24, and that much higher in 11. Only 10 of the lower ones were converged saddles that lead to the products, and those were at most 0.5 eV lower.", "As a test of the program alone, VASP made r²SCAN+rVV10 single points on the same structures for 1099 steps of smaller fragments without spin. Its barriers differed from our DFT code's by a mean 0.004 eV (0.6% of their mean size), and by at most 0.03."], "outcome": "The top is a saddle that was converged on DFT's forces, with a negative curvature along its mode. DFT relaxations from its two sides gave the structures before and after it. Those could stop at 0.05 eV/Å, so either may be a shelf and no true minimum.", "top_above_the_reactants_eV": {"rev-vdW-DF2": 1.38, "r²SCAN+rVV10": 1.46, "optB88-vdW": 1.43, "RPBE": 1.39, "range": "0.08 eV, 6% of their mean size (0.08 eV without RPBE)"}, "reaction_energy_eV": {"rev-vdW-DF2": 0.2, "r²SCAN+rVV10": 0.18, "optB88-vdW": 0.23, "RPBE": 0.2, "range": "0.05 eV, 25% of their mean size (0.05 eV without RPBE)", "signs": "agree"}, "rates": {"about": "By transition-state theory, at kT/h over the highest in free energy of the top and the two sides, with no tunnelling, diffusion or count of equivalent paths. Where two fragments meet, a constant is per site, and is to be multiplied by both coverages. The adsorbate's atoms vibrate harmonically on a rigid slab, with imaginary modes and those under 50 cm⁻¹ raised to that, which understates the entropy of what is loosely bound.", "°C": [200, 300, 400], "forward": {"rev-vdW-DF2_zero_point_change_to_the_top_eV": -0.18, "rev-vdW-DF2_prefactor_over_the_top_at_300_°C_per_s": "1.8e+13", "log10_rate_constant_per_s": {"rev-vdW-DF2": [0.4, 2.7, 4.3], "r²SCAN+rVV10": [-0.4, 2.0, 3.8], "optB88-vdW": [-0.1, 2.3, 4.0], "RPBE": [0.3, 2.6, 4.3], "range": [0.8, 0.7, 0.5], "range_without_RPBE": [0.8, 0.7, 0.5]}}, "backward": {"rev-vdW-DF2_zero_point_change_to_the_top_eV": -0.03, "rev-vdW-DF2_prefactor_over_the_top_at_300_°C_per_s": "9.2e+12", "log10_rate_constant_per_s": {"rev-vdW-DF2": [0.7, 2.8, 4.4], "r²SCAN+rVV10": [-0.3, 2.0, 3.7], "optB88-vdW": [0.5, 2.7, 4.3], "RPBE": [0.6, 2.8, 4.3], "range": [1.0, 0.8, 0.7], "range_without_RPBE": [1.0, 0.8, 0.7]}}}, "in_rev-vdW-DF2": {"apart": {"NH*": "N to 4 Rh", "H*": "H to 2 Rh", "N*": "N to 4 Rh"}, "along_the_path": {"before": {"eV_against_the_top_on_the_structures_mesh": -1.35, "parting_N1–H2_Å": 1.03, "bonded": "N to 4 Rh"}, "top": {"eV_against_the_top_on_the_structures_mesh": 0.0, "parting_N1–H2_Å": 1.49, "bonded": "N to 4 Rh; H to 1 Rh"}, "after": {"eV_against_the_top_on_the_structures_mesh": -1.14, "parting_N1–H2_Å": 3.72, "bonded": "N to 4 Rh; H to 2 Rh"}}, "at_the_top": {"bonds_to_the_slab_Å": {"N1–Rh(s)": [2.04, 2.04, 2.08, 2.09], "H2–Rh(s)": [1.65]}, "bader_charge_e": -0.65, "bader_charges_e": {"N1": -0.78, "H2": 0.13}, "work_function_eV": {"clean": 5.37, "with_it": 5.36}, "d_band_centre_of_the_bonded_atoms_when_clean_eV": -1.69, "largest_move_of_a_slab_atom_Å": 0.09, "wavenumbers_cm-1": "1168i 285 326 365 376 1667", "structure_Å": "N1 0.00 0.00 0.87; H2 -0.92 -0.92 1.61; Rh(s) -1.37 -1.37 0.08; Rh(s) -1.32 1.33 0.07; Rh(s) 1.33 -1.32 0.07; Rh(s) 1.36 1.36 0.08"}}, "run_times": ["a search for a fragment's poses with the learned potential PET-MAD (82 atoms): 207 s on 16 vCPUs (Intel Xeon).", "a search for a step's saddles with the learned potential PET-MAD (82 atoms): 470 s on 16 vCPUs (Intel Xeon).", "rev-vdW-DF2 search for a saddle and its ends in our DFT code, with the learned potential PET-MAD choosing the steps (82 atoms): 1,912 s on 16 vCPUs (Intel Xeon).", "rev-vdW-DF2 relaxation of a slab in our DFT code (80 atoms): 67 s on 16 vCPUs (Intel Xeon).", "rev-vdW-DF2 single point on a slab in our DFT code, with a search for lower electronic states, 3 runs (80 to 82 atoms): 26 to 1,114 s each on 16 vCPUs (AMD EPYC, Intel Xeon).", "r²SCAN+rVV10 single point on a slab in our DFT code, with a search for lower electronic states, 2 runs (80 to 82 atoms): 159 to 309 s each on 16 vCPUs (AMD EPYC, Intel Xeon).", "optB88-vdW single point on a slab in our DFT code, with a search for lower electronic states, 2 runs (80 to 82 atoms): 94 to 98 s each on 16 vCPUs (Intel Xeon).", "RPBE single point on a slab in our DFT code, with a search for lower electronic states, 2 runs (80 to 82 atoms): 41 to 51 s each on 16 vCPUs (AMD EPYC, Intel Xeon).", "searches for saddles and their ends with a learned potential, and not DFT (82 atoms): 16 s on one shared H100.", "rev-vdW-DF2 force constants of an adsorbate by finite differences in our DFT code (82 atoms): 202 s on 16 vCPUs (AMD EPYC)."]}